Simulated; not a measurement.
{"formula": "Cd2MnI6", "space_group": "P-31m", "property": "effective masses", "method": {"name": "r²SCAN+U+rVV10 without spin–orbit coupling or phonons, as the bare bands' conductivity masses, averaged over each edge's carriers at 300 K", "program": "The DFT code and BoltzTraP2 26.3.1", "known_error": "We have no test on magnets, whose masses depend strongly on the functional and the U."}, "notes": ["A carrier's mass is the harmonic mean over directions.", "The distance to the next band is the least at one k-point, among the states within 0.1 eV of the edge.", "The masses are averaged over magnetic domains.", "Spin–orbit coupling on its heavy atoms can change the masses markedly.", "The moments are held in their order, which a real crystal may have lost at 300 K. Another order, even of nearly the same energy, can halve or double a heavy mass.", "These masses can depend strongly on the U, and with the same U two codes differed by a quarter in one of our tests. Real carriers in such a crystal may hop as small polarons, which are left out.", "The remaining notes are on the crystal's structure and ground state.", "In our tests on five chlorides and bromides, the gap in r²SCAN with a U was up to 1.5 eV too narrow.", "With spin–orbit coupling a gap in r²SCAN+U+rVV10 is usually too narrow, so it needn't be nearer the real one than the gap without.", "r²SCAN+U+rVV10 can choose the wrong magnetic order, or give one to a crystal that really has none."], "caution": "The crystal's structure or ground state is in some doubt; see the notes after the results.", "structure": {"cell": {"a": 7.299, "c": 6.882}, "sites": [["Cd", "2c", "1/3", "2/3", 0], ["Mn", "1a", 0, 0, 0], ["I", "6k", 0.3264, 0, 0.2473]], "relaxed_in": "r²SCAN+U+rVV10 (U = 1.7 eV on Mn)", "starting_structure": "a calculated one, made by putting other elements into a structure from the Materials Project or the Crystallography Open Database and relaxing it with the learned potential PET-OMat"}, "values": {"electron_mass_mₑ": 0.79, "electron_masses_by_direction_mₑ": {"in the ab plane": 0.63, "along c": 1.5}, "electron_density_of_states_mass_mₑ": 2.1, "effective_density_of_conduction_states_at_300_K_per_cm3": 7.8e+19, "distance_to_the_next_conduction_band_of_its_spin_eV": 0.1, "hole_mass_mₑ": 1.8, "hole_masses_by_direction_mₑ": {"in the ab plane": 1.5, "along c": 3.4}, "hole_density_of_states_mass_mₑ": 4.9, "effective_density_of_valence_states_at_300_K_per_cm3": 2.7e+20, "distance_to_the_next_valence_band_of_its_spin_eV": 0.0}, "ground_state": {"method": "r²SCAN+U+rVV10", "program": "dft", "energy_above_hull_meV_per_atom": 2, "magnetic_order": "antiferromagnetic"}, "notes_on_the_results": {"notes": ["The magnetic cell is twice as large as the crystal's primitive cell. That folds the bands, so the next band can be the same one, brought from another wavevector.", "The remaining notes are on the crystal's structure and ground state.", "The ground state's band edges weren't searched for again with spin–orbit coupling, so its gap with that may be too wide."]}, "run_times": {"this_property": ["r²SCAN+U+rVV10 single point with band energies, 7 runs (18 atoms, 96 k-points, spin-polarised): from 25 s (bands at 2 k-points) to 5.6 min (bands at 320 k-points) on 16 vCPUs, summing to 22 min.", "BoltzTraP2, band interpolation and Boltzmann transport (18 atoms, 22 bands, 706 irreducible k-points): 22 s on 4 vCPUs (AMD EPYC).", "Together these used 5.9 vCPU-hours."]}}